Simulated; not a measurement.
{"title": "The residual resistivity of Rh (fcc) with As on sites of Rh, 2.9 for each 100 of all its sites", "composition, at.%": {"Rh": 97.1, "As": 2.9}, "the perfect crystal": "Rh (fcc), Fm-3m (225)", "series": ["The residual resistivity of Rh (fcc) with As on sites of Rh", "The residual resistivity of Rh (fcc) with defects, about 3 for each 100 of all the crystal's sites", "The residual resistivity of metals with As on sites of the host, about 3 for each 100 of all the crystal's sites"], "method": "The Kubo–Greenwood formula, summed by our own script on the levels and velocities of plane-wave PAW DFT in VASP 6.6.1, in r²SCAN, PBEsol and LDA, all on structures that PBEsol relaxed at 400 eV on 2×2×2 k-points. Each method has one self-consistent run on each cell, on 8 other inequivalent k-points, at 400 eV, with a Gaussian smearing of 0.1 eV and the PBE PAW datasets As and Rh. The runs have no spin, and no moments were tried. A periodic cell conducts perfectly by itself, so each one's conductivity, as a mean over directions, was summed with an added scattering rate η of 0.1 to 0.5 eV (a Lorentzian's half width), and fitted to 1/(ρ + aη) + cη. The result is the cells' mean ρ, and the extrapolation is our own. The atoms are at rest, so it leaves out phonons, as well as grain boundaries, surfaces, spin–orbit coupling and localisation beyond the cell.", "structures found by": "Three supercells of different shapes each had 208 Rh sites. In each, 6 random Rh atoms were replaced by As. Each cell was shaken and relaxed on the learned potential PET-MAD, and PBEsol then relaxed its atoms and its cell. The disorder is frozen in, and wasn't annealed. We didn't calculate whether the crystal would hold so much, or would hold it in this form, so a real film may instead have other defects, clusters or a second phase.", "our tests": "We compared about 680 of our results with about 3 defects for each 100 sites, in PBEsol, with the dilute limit by another method and program, which they needn't match exactly. In hosts with ample carriers, about 530 defects with no spin gave a median of 0.99 times that limit, with four fifths between 0.78 and 1.22 times, and all between 0.3 and 2.5. Another 70 weak scatterers, whose limit is under 5 µΩ·cm, gave 0.8 to 2.3 times, and 34 that were run with spin 0.2 to 1.9. In semimetals and other hosts with few carriers, 46 gave 0.1 to 3.3 times. That leaves out the cases that we call unresolved and ten whose guests lay in another place, and no larger amount was compared. The functionals share these errors, so their spread is no bound on them.", "lab check": "This method narrowly passed its lab check on crystals. r²SCAN (or PBEsol, for three with moments) was off by a factor of 1.32 on average, where our limit for passing is 1.35, against the measured residual resistivities of 21 crystals with 2 to 26% of vacancies or solutes. It gave 0.6 to 1.3 times the measured value, but 3.5 times for one nitride whose perfect crystal is unstable. It put in the right order all ten pairs that differ only in amount, and whose measured values differ by over 20%. None had interstitials or exchanged atoms, and none was of NiAl, TiN, Ru, Mo, Rh or Ir.", "results": {"r²SCAN": {"the residual resistivity, in µΩ·cm": 11.2, "the same from each cell alone, µΩ·cm": [10.5, 11.2, 11.7], "the same from η of 0.2 to 0.6 eV, µΩ·cm": 11.8, "the same for the perfect crystal, which should give zero, µΩ·cm": 0.3, "states at the Fermi level, per eV and atom": 1.2, "the perfect crystal's states there": 1.1}, "PBEsol": {"the residual resistivity, in µΩ·cm": 11.5, "the same from each cell alone, µΩ·cm": [10.7, 11.7, 12.1], "the same from η of 0.2 to 0.6 eV, µΩ·cm": 12.1, "the same for the perfect crystal, which should give zero, µΩ·cm": 0.3, "states at the Fermi level, per eV and atom": 1.2, "the perfect crystal's states there": 1.2}, "LDA": {"the residual resistivity, in µΩ·cm": 11.5, "the same from each cell alone, µΩ·cm": [10.7, 11.7, 12.1], "the same from η of 0.2 to 0.6 eV, µΩ·cm": 12.1, "the same for the perfect crystal, which should give zero, µΩ·cm": 0.3, "states at the Fermi level, per eV and atom": 1.2, "the perfect crystal's states there": 1.2}}, "the methods' range, as % of their mean": 3, "the resistivity over the number of defects for each 100 of all the sites, µΩ·cm": {"r²SCAN": 3.9, "PBEsol": 4.0, "LDA": 4.0}, "each element's rough share of the states at the Fermi level within the atoms' spheres, in r²SCAN, %": {"Rh": 100, "As": 0}, "the relaxed cells, in PBEsol": {"density, g/cm³": 12.6, "the perfect crystal's density, g/cm³": 12.7, "swelling over the perfect crystal with as many sites, % by volume (unsure by 0.5 points or more)": 0.3, "the largest principal strain of any cell against the perfect crystal, at equal volumes, % (unsure by up to 2 points)": 0.2, "rms move of the atoms from their sites, Å": 0.03, "shortest and typical distance from an atom of the first element to the nearest of the second, Å": {"As–As": [3.03, 4.18], "As–Rh": [2.51, 2.62], "Rh–Rh": [2.61, 2.66]}}, "the first cell": {"vectors, Å": [[3.774, -9.452, 9.45], [3.772, -7.567, -11.344], [13.203, 5.671, 0.003]], "atoms, Å": [["As", 15.08, -0.01, -3.78], ["As", 11.33, -7.56, 7.56], ["As", 3.78, -2.02, -2.06], ["As", 11.31, 1.91, 1.91], ["As", 3.78, 0.27, 0.0], ["As", 3.77, -2.02, 2.05], ["Rh", 17.01, -3.78, -9.47], ["Rh", 16.99, -5.69, -7.56], ["Rh", 16.98, -7.57, -5.67], ["Rh", 15.09, -11.34, -3.79], ["Rh", 16.98, -9.46, -3.78], ["Rh", 18.86, -7.58, -3.78], ["Rh", 15.1, -13.2, -1.88], ["Rh", 16.98, -11.34, -1.89], ["Rh", 18.87, -9.46, -1.89], ["Rh", 11.33, -5.67, -9.44], ["Rh", 13.2, -3.78, -9.45], ["Rh", 15.1, -1.9, -9.45], ["Rh", 9.45, -9.46, -7.55], ["Rh", 11.33, -7.57, -7.55], ["Rh", 13.2, -5.68, -7.56], ["Rh", 15.11, -3.79, -7.58], ["Rh", 9.44, -11.35, -5.67], ["Rh", 11.33, -9.46, -5.67], ["Rh", 13.2, -7.57, -5.67], ["Rh", 15.09, -5.68, -5.67], ["Rh", 16.97, -3.79, -5.66], ["Rh", 9.43, -13.23, -3.79], ["Rh", 11.32, -11.34, -3.78], ["Rh", 13.2, -9.46, -3.78], ["Rh", 15.09, -7.57, -3.78], ["Rh", 16.98, -5.68, -3.78], ["Rh", 9.4, -15.09, -1.89], ["Rh", 11.32, -13.23, -1.89], ["Rh", 13.2, -11.34, -1.89], ["Rh", 15.09, -9.45, -1.89], ["Rh", 16.98, -7.57, -1.89], ["Rh", 15.09, -11.33, 0.01], ["Rh", 16.98, -9.46, 0.0], ["Rh", 18.86, -7.57, 0.01], ["Rh", 5.64, -7.54, -9.44], ["Rh", 7.54, -5.66, -9.42], ["Rh", 9.44, -3.77, -9.44], ["Rh", 5.65, -9.46, -7.55], ["Rh", 7.55, -7.57, -7.56], ["Rh", 9.44, -5.67, -7.56], ["Rh", 11.32, -3.78, -7.56], ["Rh", 13.21, -1.9, -7.56], ["Rh", 15.08, -0.01, -7.56], ["Rh", 5.66, -11.36, -5.66], ["Rh", 7.55, -9.46, -5.67], ["Rh", 9.44, -7.57, -5.67], ["Rh", 11.31, -5.67, -5.66], ["Rh", 13.21, -3.78, -5.68], ["Rh", 15.09, -1.88, -5.66], ["Rh", 7.54, -11.34, -3.79], ["Rh", 9.44, -9.46, -3.78], ["Rh", 11.32, -7.57, -3.78], ["Rh", 13.21, -5.67, -3.78], ["Rh", 15.09, -3.79, -3.78], ["Rh", 7.53, -13.22, -1.89], ["Rh", 9.43, -11.35, -1.89], ["Rh", 11.32, -9.45, -1.89], ["Rh", 13.2, -7.56, -1.89], ["Rh", 15.09, -5.67, -1.89], ["Rh", 16.98, -3.79, -1.89], ["Rh", 7.54, -15.12, 0.0], ["Rh", 9.43, -13.22, 0.0], ["Rh", 11.32, -11.34, 0.0], ["Rh", 13.21, -9.45, 0.0], ["Rh", 15.09, -7.56, -0.01], ["Rh", 16.98, -5.68, -0.01], ["Rh", 13.21, -11.34, 1.89], ["Rh", 15.08, -9.46, 1.88], ["Rh", 16.97, -7.56, 1.89], ["Rh", 3.77, -7.57, -7.56], ["Rh", 5.67, -5.67, -7.57], ["Rh", 7.55, -3.77, -7.55], ["Rh", 5.66, -7.57, -5.67], ["Rh", 7.55, -5.67, -5.67], ["Rh", 9.44, -3.79, -5.67], ["Rh", 11.31, -1.89, -5.67], ["Rh", 13.19, 0.0, -5.67], ["Rh", 5.66, -9.47, -3.78], ["Rh", 7.55, -7.57, -3.79], ["Rh", 9.44, -5.67, -3.78], ["Rh", 11.31, -3.79, -3.78], ["Rh", 13.2, -1.9, -3.78], ["Rh", 5.66, -11.35, -1.89], ["Rh", 7.55, -9.46, -1.89], ["Rh", 9.43, -7.56, -1.89], ["Rh", 11.32, -5.68, -1.89], ["Rh", 13.2, -3.79, -1.89], ["Rh", 15.08, -1.91, -1.88], ["Rh", 7.54, -11.34, 0.0], ["Rh", 9.44, -9.46, 0.0], ["Rh", 11.31, -7.56, 0.0], ["Rh", 13.2, -5.67, 0.0], ["Rh", 15.09, -3.8, 0.0], ["Rh", 7.55, -13.23, 1.89], ["Rh", 9.43, -11.34, 1.89], ["Rh", 11.32, -9.45, 1.89], ["Rh", 13.21, -7.56, 1.89], ["Rh", 15.09, -5.67, 1.89], ["Rh", 16.97, -3.78, 1.89], ["Rh", 13.21, -9.45, 3.78], ["Rh", 15.09, -7.57, 3.77], ["Rh", 16.97, -5.68, 3.77], ["Rh", 3.79, -5.69, -5.71], ["Rh", 5.66, -3.79, -5.67], ["Rh", 7.56, -1.9, -5.69], ["Rh", 3.78, -7.57, -3.78], ["Rh", 5.66, -5.68, -3.79], ["Rh", 7.54, -3.79, -3.79], ["Rh", 9.42, -1.9, -3.78], ["Rh", 11.31, -0.01, -3.78], ["Rh", 13.19, 1.89, -3.77], ["Rh", 5.67, -7.58, -1.89], ["Rh", 7.55, -5.69, -1.89], ["Rh", 9.42, -3.78, -1.89], ["Rh", 11.31, -1.91, -1.89], ["Rh", 13.18, -0.02, -1.88], ["Rh", 5.66, -9.46, 0.0], ["Rh", 7.55, -7.57, 0.0], ["Rh", 9.42, -5.66, 0.0], ["Rh", 11.31, -3.79, 0.0], ["Rh", 13.19, -1.91, 0.0], ["Rh", 15.07, -0.02, 0.0], ["Rh", 5.66, -11.34, 1.88], ["Rh", 7.55, -9.46, 1.89], ["Rh", 9.43, -7.56, 1.89], ["Rh", 11.32, -5.67, 1.89], ["Rh", 13.2, -3.79, 1.89], ["Rh", 15.09, -1.91, 1.89], ["Rh", 7.55, -11.34, 3.78], ["Rh", 9.44, -9.45, 3.77], ["Rh", 11.32, -7.56, 3.77], ["Rh", 13.21, -5.67, 3.78], ["Rh", 15.09, -3.79, 3.79], ["Rh", 13.21, -7.56, 5.67], ["Rh", 15.1, -5.66, 5.68], ["Rh", 16.98, -3.78, 5.66], ["Rh", 18.86, -7.57, 3.77], ["Rh", 3.76, -3.83, -3.81], ["Rh", 5.68, -1.89, -3.8], ["Rh", 7.56, -0.01, -3.82], ["Rh", 3.77, -5.7, -1.9], ["Rh", 5.66, -3.79, -1.88], ["Rh", 7.53, -1.89, -1.88], ["Rh", 9.42, -0.01, -1.89], ["Rh", 11.32, 1.89, -1.89], ["Rh", 13.22, 3.78, -1.87], ["Rh", 3.78, -7.57, 0.0], ["Rh", 5.68, -5.69, 0.0], ["Rh", 7.53, -3.77, 0.0], ["Rh", 9.42, -1.89, 0.0], ["Rh", 11.31, -0.01, 0.01], ["Rh", 13.2, 1.9, 0.01], ["Rh", 5.67, -7.57, 1.9], ["Rh", 7.55, -5.68, 1.88], ["Rh", 9.42, -3.78, 1.88], ["Rh", 11.31, -1.9, 1.9], ["Rh", 13.2, -0.02, 1.89], ["Rh", 5.66, -9.46, 3.78], ["Rh", 7.54, -7.56, 3.77], ["Rh", 9.43, -5.66, 3.77], ["Rh", 11.32, -3.78, 3.77], ["Rh", 13.2, -1.9, 3.78], ["Rh", 15.09, -0.01, 3.79], ["Rh", 5.64, -11.35, 5.66], ["Rh", 7.55, -9.46, 5.68], ["Rh", 9.43, -7.55, 5.65], ["Rh", 11.32, -5.66, 5.66], ["Rh", 13.21, -3.79, 5.67], ["Rh", 15.09, -1.89, 5.67], ["Rh", 13.2, -5.66, 7.56], ["Rh", 15.11, -3.76, 7.56], ["Rh", 1.88, -3.78, -1.86], ["Rh", 5.72, 0.04, -1.92], ["Rh", 3.77, -3.91, 0.0], ["Rh", 5.4, -1.79, -0.01], ["Rh", 7.52, -0.02, 0.01], ["Rh", 9.42, 1.89, 0.0], ["Rh", 11.33, 3.78, 0.0], ["Rh", 3.77, -5.7, 1.9], ["Rh", 5.65, -3.78, 1.87], ["Rh", 7.52, -1.9, 1.88], ["Rh", 9.43, -0.01, 1.89], ["Rh", 3.78, -7.56, 3.78], ["Rh", 5.66, -5.67, 3.78], ["Rh", 7.54, -3.78, 3.78], ["Rh", 9.42, -1.89, 3.78], ["Rh", 11.32, -0.01, 3.79], ["Rh", 5.67, -7.56, 5.67], ["Rh", 7.55, -5.66, 5.66], ["Rh", 9.43, -3.78, 5.67], ["Rh", 11.31, -1.9, 5.67], ["Rh", 5.63, -9.43, 7.54], ["Rh", 7.56, -7.55, 7.54], ["Rh", 9.44, -5.66, 7.56], ["Rh", 2.12, -1.8, 0.01], ["Rh", 5.7, 1.93, 0.01], ["Rh", 1.88, -3.79, 1.87], ["Rh", 5.69, 0.02, 1.91], ["Rh", 3.77, -3.82, 3.81], ["Rh", 3.78, -5.69, 5.69], ["Rh", 3.77, -7.55, 7.56], ["Rh", 0.02, -0.01, 0.0]]}, "run_times": ["relaxations with the learned potential PET-MAD, and not DFT, 4 runs (208 atoms): 39 to 53 s each on 4 vCPUs (AMD EPYC, Intel Xeon).", "PBEsol relaxation, in VASP, 4 runs (208 atoms): 1,520 to 6,084 s each on 32 vCPUs (AMD EPYC, Intel Xeon).", "r²SCAN single point with optical matrix elements, in VASP, 6 runs (208 atoms): 2,583 to 7,051 s each on 32 vCPUs (AMD EPYC, Intel Xeon).", "PBEsol single point with optical matrix elements, in VASP, 6 runs (208 atoms): 1,540 to 4,149 s each on 32 vCPUs (AMD EPYC, Intel Xeon).", "LDA single point with optical matrix elements, in VASP, 6 runs (208 atoms): 1,987 to 3,843 s each on 32 vCPUs (AMD EPYC, Intel Xeon)."]}